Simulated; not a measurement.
{"formula": "Co2IrNb4Se12", "space_group": "C2/m", "property": "orbital make-up of the electronic states", "method": {"name": "r²SCAN+rVV10, with Löwdin's projections of the states", "program": "our DFT code", "known_error": "In our tests on 61 crystals, our DFT code and VASP agreed within 0.05 eV on a centre and 1 point on a share nine times in ten, but another choice of orbitals often changes a share by 10 to 60% of itself, and typically moves a centre by 0.1 eV, or by 0.3 for an early metal's d and 0.7 for a metal's p."}, "notes": ["Our DFT code projects the states on free atoms' orbitals, made orthogonal by Löwdin's method, and our own script averages over energy, so counts and shares are approximate.", "A shell's centre is the mean energy of the middle 80% of its filled states, over all its element's atoms, and its marks are the means around their 10% and 90% points. Its count includes its share of the bonds, so a formally empty shell has one too.", "Energies are from the Fermi level, and states are counted down to −12 eV, or −17 for Nb 4d and Se 4p. A shell may have gaps between its marks, so its centre is a mean and needn't be a level. Weight in a distant band can pull a mark far out, and the centre too.", "Densities of states are of both spins, and are converged to about 5%, except beside narrow peaks and in dips. Those at the Fermi level are averaged over about 0.1 eV, so beside a steep edge they take in its tail.", "The rest of the states lies in shells that aren't named, such as most elements' outer s, or in no orbital, as between the atoms. Most metals' empty p shells aren't projected on, so their neighbours' counts and shares take in part of that weight.", "These states are calculated without spin–orbit coupling, which would split Ir 5d and Se 4p."], "values": {"filled_shells": {"Co 3d": {"electrons_per_atom": 7.8, "centre_eV": -1.83, "lower_mark_eV": -4.0, "upper_mark_eV": -0.7}, "Ir 5d": {"electrons_per_atom": 7.7, "centre_eV": -2.43, "lower_mark_eV": -4.9, "upper_mark_eV": -0.4}, "Nb 4d": {"electrons_per_atom": 4.1, "centre_eV": null, "lower_mark_eV": null, "upper_mark_eV": -0.7}, "Se 4p": {"electrons_per_atom": 4.3, "centre_eV": -3.27, "lower_mark_eV": -5.4, "upper_mark_eV": -1.0}}, "states_at_the_fermi_level_per_eV_per_atom": 0.2, "mean_states_per_eV_per_atom_in_ranges_from_the_fermi_level": {"−1.5 to 0 eV": 0.83, "−0.3 to 0 eV": 0.32, "0 to 0.3 eV": 0.16, "0 to 1.5 eV": 0.34}, "shares_at_the_fermi_level_percent": {"Nb 4d": 34, "Se 4p": 30, "Ir 5d": 21, "Co 3d": 10, "the rest": 5}, "states_at_the_fermi_level_per_eV_per_atom_of_its_element": {"Co 3d": 0.19, "Ir 5d": 0.79, "Nb 4d": 0.33, "Se 4p": 0.096}}, "structure": {"cell": {"a": 13.176, "b": 3.372, "c": 19.182, "beta": 109.7}, "sites": [["Co", "4i", 0.2279, 0, 0.282], ["Ir", "2a", 0, 0, 0], ["Nb", "4i", 0.2586, 0, 0.5954], ["Nb", "4i", 0.3819, 0, 0.855], ["Se", "4i", 0.0412, 0, 0.8858], ["Se", "4i", 0.1283, 0, 0.4513], ["Se", "4i", 0.1925, 0, 0.0707], ["Se", "4i", 0.19, 0, 0.766], ["Se", "4i", 0.3776, 0, 0.3911], ["Se", "4i", 0.4025, 0, 0.7225]], "relaxed_in": "r²SCAN+rVV10", "starting_structure": "a calculated one from the Open Quantum Materials Database"}, "ground_state": {"method": "r²SCAN+rVV10", "program": "our DFT code", "energy_above_hull_meV_per_atom": 42, "magnetic_order": "none"}, "notes_on_the_results": {"notes": ["Part of Nb 4d lies far down, among the s bands, which pull its lower mark down to −8.6 eV, and can pull its centre too, which comes out at −3.03 eV, so neither is given as a value.", "Within 1.5 eV of the Fermi level the density of states, per eV and atom and averaged over about 0.1 eV, is highest (1.27) at −1.05 eV. Within 1.5 eV of the Fermi level it is lowest (0.062) at +0.40 eV."]}, "run_times": {"this_property": ["Our DFT code, r²SCAN+rVV10 single point with density of states (19 atoms, 11×11×11 k-mesh, 20×20×20 k-mesh for the density of states): 20 min on 16 vCPUs (Intel Xeon)."]}}